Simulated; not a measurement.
{"formula": "W2NiB2", "space_group": "Immm", "property": "orbital make-up of the electronic states", "method": {"name": "r²SCAN, with Löwdin's projections of the states", "program": "our DFT code", "known_error": "In our tests on 61 crystals, our DFT code and VASP agreed within 0.05 eV on a centre and 1 point on a share nine times in ten, but another choice of orbitals often changes a share by 10 to 60% of itself, and typically moves a centre by 0.1 eV, or by 0.3 for an early metal's d and 0.7 for a metal's p."}, "notes": ["Our DFT code projects the states on free atoms' orbitals, made orthogonal by Löwdin's method, and our own script averages over energy, so counts and shares are approximate.", "A shell's centre is the mean energy of the middle 80% of its filled states, over all its element's atoms, and its marks are the means around their 10% and 90% points. Its count includes its share of the bonds, so a formally empty shell has one too.", "Energies are from the Fermi level, and states are counted down to −12 eV, or −17 for W 5d and B 2p. A shell may have gaps between its marks, so its centre is a mean and needn't be a level. Weight in a distant band can pull a mark far out, and the centre too.", "Densities of states are of both spins, and are converged to about 5%, except beside narrow peaks and in dips. Those at the Fermi level are averaged over about 0.1 eV, so beside a steep edge they take in its tail.", "The rest of the states lies in shells that aren't named, such as most elements' outer s, or in no orbital, as between the atoms. Most metals' empty p shells aren't projected on, so their neighbours' counts and shares take in part of that weight.", "These states are calculated without spin–orbit coupling, which would split W 5d."], "values": {"filled_shells": {"W 5d": {"electrons_per_atom": 4.9, "centre_eV": -3.98, "lower_mark_eV": -8.0, "upper_mark_eV": -1.0}, "Ni 3d": {"electrons_per_atom": 8.7, "centre_eV": -3.06, "lower_mark_eV": -5.3, "upper_mark_eV": -1.1}, "B 2p": {"electrons_per_atom": 2.6, "centre_eV": -5.42, "lower_mark_eV": -9.2, "upper_mark_eV": -2.3}}, "states_at_the_fermi_level_per_eV_per_atom": 0.29, "mean_states_per_eV_per_atom_in_ranges_from_the_fermi_level": {"−1.5 to 0 eV": 0.42, "−0.3 to 0 eV": 0.29, "0 to 0.3 eV": 0.27, "0 to 1.5 eV": 0.38}, "shares_at_the_fermi_level_percent": {"W 5d": 63, "Ni 3d": 24, "B 2p": 9, "the rest": 5}, "states_at_the_fermi_level_per_eV_per_atom_of_its_element": {"W 5d": 0.46, "Ni 3d": 0.35, "B 2p": 0.065}}, "structure": {"cell": {"a": 3.188, "b": 4.545, "c": 7.062}, "sites": [["W", "4i", 0, 0, 0.2995], ["Ni", "2b", 0, 0.5, 0.5], ["B", "4g", 0, 0.2962, 0]], "relaxed_in": "r²SCAN", "starting_structure": "a calculated one from the Materials Project"}, "ground_state": {"method": "r²SCAN", "program": "our DFT code", "energy_above_hull_meV_per_atom": 0, "magnetic_order": "none"}, "notes_on_the_results": {"notes": ["Within 1.5 eV of the Fermi level the density of states, per eV and atom and averaged over about 0.1 eV, is highest (0.65) at the upper end of that range. Within 1.5 eV of the Fermi level it is lowest (0.26) at +0.15 eV.", "The remaining notes are on the crystal's structure and ground state.", "Spin–orbit coupling takes the ground state's density of states at the Fermi level from 0.29 to 0.21 per eV per atom."]}, "run_times": {"this_property": ["Our DFT code, r²SCAN single point with density of states (5 atoms, 14×14×14 k-mesh, 25×25×25 k-mesh for the density of states): 11 s on 16 vCPUs (AMD EPYC)."]}}